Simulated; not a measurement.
{"formula": "NiPdSi2", "space_group": "P2_1/m", "property": "electron–phonon coupling and superconductivity", "method": {"name": "Harmonic phonons and their coupling to the electrons by linear response in r²SCAN, without spin–orbit coupling, and then the isotropic Eliashberg equations, with an assumed μ* of 0.13, the conventional value (arXiv:cond-mat/9604124), which we take at the phonons' root mean square energy", "program": "dft", "known_error": "In our tests on 39 superconductors it gave 0.3 to 5.5 times the measured transition temperature, and typically 1.3 times, on 20 its λ was typically 1.5 times the value inferred from experiment, and a few metals that hardly superconduct, or don't, got transitions of up to 12 K."}, "notes": ["The mesh of phonons stands for a supercell 12 Å wide. The electrons' smearing of 0.4 eV, with which the phonons were calculated, can hide a weak charge-density wave.", "The anisotropic transition temperature is from equations that let the gap vary over the Fermi surface, and follow the density of states away from the Fermi level.", "A transition temperature of zero means that none was found down to 0.1 K."], "caution": "The crystal's structure or ground state is in some doubt; see the notes after the results.", "structure": {"cell": {"a": 5.359, "b": 3.41, "c": 5.86, "beta": 90.45}, "sites": [["Ni", "2e", 0.0071, 0.25, 0.3098], ["Pd", "2e", 0.5031, 0.25, 0.1958], ["Si", "2e", 0.1587, 0.25, 0.9208], ["Si", "2e", 0.704, 0.25, 0.578]], "relaxed_in": "r²SCAN", "starting_structure": "an ordered model of a disordered alloy, made by putting other elements into a structure from the Materials Project or the Crystallography Open Database and relaxing it with the learned potential PET-OMat"}, "values": {"electron_phonon_coupling_lambda": 0.33, "lambda_by_the_element_that_moves": {"Ni": 0.1, "Pd": 0.12, "Si": 0.11}, "three_lowest_branches_share_of_lambda_percent": 27, "most_strongly_coupled_share_of_the_zone_that_gives_half_of_lambda_percent": 43, "superconducting_temperature_K": 0.0, "superconducting_temperature_at_other_mu_star_K": {"0.10": 0.24, "0.16": 0}, "superconducting_temperature_anisotropic_K": 0.15, "sommerfeld_coefficient_with_phonon_enhancement_mJ_per_K2_per_mol_of_formula_units": 3.8, "states_of_both_spins_at_fermi_level_per_eV_per_atom": 0.3, "plasma_energy_eV": 5.2, "root_mean_square_fermi_speed_1e6_m_per_s": 0.68, "coupling_weighted_logarithmic_mean_phonon_energy_meV": 20, "coupling_weighted_root_mean_square_phonon_energy_meV": 25, "lambda_times_mean_square_phonon_energy_meV2": 210, "phonon_energy_below_which_half_of_lambda_lies_meV": 19, "highest_phonon_energy_meV": 51}, "ground_state": {"method": "r²SCAN", "program": "dft", "energy_above_hull_meV_per_atom": 38, "magnetic_order": "none"}, "notes_on_the_results": {"notes": ["With an eighth of the points on the mesh for the Fermi surface, λ comes out 6% higher. That is usually mostly the coarser mesh's own error, and no error bar. The full mesh's density of states is within 3% of the converged one. The phonons' own mesh wasn't refined. The phonons were calculated directly at only some of the wavevectors that would double the primitive cell, so an instability there could be missed. They are only interpolated at q = (0, 0, 0.5), q = (0, 0.5, 0), q = (0.5, 0, 0), q = (0.5, 0, −0.5), q = (0.5, 0.5, 0) and q = (0.5, 0.5, −0.5) in the reciprocal axes of the cell that is given.", "The remaining notes are on the crystal's structure and ground state.", "Another structure of this formula, one from the Materials Project in space group Pmc2_1, lies 9 meV per atom below the crystal."]}, "run_times": {"this_property": ["r²SCAN single point (8 atoms, 90 k-points): 7 s on 4 vCPUs (AMD EPYC).", "r²SCAN single point (8 atoms, 800 k-points): 9 s on 16 vCPUs (AMD EPYC).", "r²SCAN relaxation (8 atoms, 360 k-points, 5 steps): 7 s on 16 vCPUs (AMD EPYC).", "r²SCAN DFPT electron–phonon coupling with its ground state, Boltzmann resistivity and Eliashberg equations (8 atoms, 486 k-points, 18-point q-mesh, 9,216-point fine k- and q-mesh): 2.5 h on 60 vCPUs (Intel Xeon).", "Together these used 147 vCPU-hours."]}}